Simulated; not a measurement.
{"formula": "LiTa2Ru3", "space_group": "P4/mmm", "property": "electric field gradients and quadrupole couplings", "method": {"name": "r²SCAN", "program": "dft", "known_error": "In our tests on 74 crystals, 83 quadrupole couplings of various elements lay typically 10% from the measured ones, and within 25% four times in five, though small ones can be far off."}, "notes": ["The gradients are for atoms at rest. Vzz is the tensor's principal value of largest size. A coupling is the size of eQVzz/h, for the isotope's tabulated quadrupole moment Q (Stone, IAEA, INDC(NDS)-0833, 2021). A site's number counts its element's sites in the structure's order.", "Spin–orbit coupling is left out, which can move the gradients at and beside Ta. In our tests it moved some heavy elements' by next to nothing, and Bi's in Bi₂Se₃ by over half."], "caution": "Some of these results are doubtful; see the notes after them.", "structure": {"cell": {"a": 3.13, "c": 8.982}, "sites": [["Li", "1a", 0, 0, 0], ["Ta", "2g", 0, 0, 0.3148], ["Ru", "1d", 0.5, 0.5, 0.5], ["Ru", "2h", 0.5, 0.5, 0.1589]], "relaxed_in": "r²SCAN", "starting_structure": "a guess, made by putting other elements into another crystal's structure, and relaxing or resizing it with learned potentials"}, "values": {"sites": {"Li": {"Vzz_1e21_V_per_m2": 0.07, "asymmetry": 0.0, "Vzz_axis": "along c (towards a neighbouring Ta)", "isotope": "7Li", "quadrupole_coupling_size_MHz": 0.064, "highest_NQR_line_MHz": 0.032}, "Ta": {"Vzz_1e21_V_per_m2": 7.06, "asymmetry": 0.0, "isotope": "181Ta", "quadrupole_coupling_size_MHz": 541, "highest_NQR_line_MHz": 116}, "Ru1": {"Vzz_1e21_V_per_m2": -3.61, "asymmetry": 0.0, "isotope": "101Ru", "quadrupole_coupling_size_MHz": 40.1, "highest_NQR_line_MHz": 12.0}, "Ru2": {"Vzz_1e21_V_per_m2": -5.17, "asymmetry": 0.0, "isotope": "101Ru", "quadrupole_coupling_size_MHz": 57.5, "highest_NQR_line_MHz": 17.3}}}, "ground_state": {"method": "r²SCAN", "program": "dft", "energy_above_hull_meV_per_atom": 0, "magnetic_order": "none"}, "notes_on_the_results": {"notes": ["At Ta, Ru1 and Ru2, a coarser mesh of k-points may change the gradient by up to a quarter, or by 0.04 × 10²¹ V/m² where it is small."]}, "run_times": {"this_property": ["r²SCAN single point with electric field gradients (6 atoms, 4,332 k-points): 15 s on 16 vCPUs (Intel Xeon).", "r²SCAN single point with electric field gradients (6 atoms, 2,000 k-points): 25 s on 4 vCPUs (Intel Xeon).", "Together these used 5.7 vCPU-minutes."]}}